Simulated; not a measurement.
{"formula": "Fe3Ni", "space_group": "P4/mmm", "property": "plasma frequency and Fermi velocity", "method": {"name": "r²SCAN", "program": "The DFT code and BoltzTraP2 26.3.1", "known_error": "In our tests on 28 metals, its plasma frequencies missed the measured ones by 13% in the median and were mostly too high, most of all in the magnets Fe and FeSn, at 1.7 and 2.6 times the measured."}, "notes": ["BoltzTraP2 interpolated the bands from 369 irreducible k-points. The sums over the Fermi surface are at 300 K, without spin–orbit coupling. The plasma frequency is Drude's, unscreened. All electrons are taken to have one mean free path λ, which isn't calculated. Correlations that make electrons heavier are left out.", "These are the figures of the magnetic order that is given, and can change much with that order.", "The remaining notes are on the crystal's structure and ground state.", "r²SCAN puts the magnetic metals Cr, Fe and Co too low in energy beside many of their compounds, so one that has been made can seem unstable, most of all where that element is among its competing phases.", "r²SCAN can give a metal moments that are too large, or that the real one lacks, and can choose the wrong order."], "values": {"plasma_frequency_eV": 6.51, "rms_fermi_velocity_1e5_m_per_s": 4.99, "resistivity_times_mean_free_path_1e-16_ohm_m2": 8.49, "lowest_plasma_frequency_eV": 6.49, "highest_plasma_frequency_eV": 6.55, "resistivity_times_mean_free_path_along_best_axis_1e-16_ohm_m2": 7.89, "resistivity_times_mean_free_path_along_worst_axis_1e-16_ohm_m2": 10.0, "spin_polarisation_of_current_percent": 76}, "structure": {"cell": {"a": 2.854, "c": 5.693}, "sites": [["Fe", "1a", 0, 0, 0], ["Fe", "2h", 0.5, 0.5, 0.2494], ["Ni", "1b", 0, 0, 0.5]], "relaxed_in": "r²SCAN", "starting_structure": "a calculated one from the Alexandria database"}, "ground_state": {"method": "r²SCAN", "program": "dft", "energy_above_hull_meV_per_atom": 27, "magnetic_order": "ferromagnetic"}, "notes_on_the_results": {"notes": ["The plasma frequency is 6.49 eV in the ab plane and 6.55 along c, with a root mean square of 6.51.", "The resistivity times λ is 7.89 × 10⁻¹⁶ Ω m² in the ab plane and 10.0 along c, with a harmonic mean of 8.49.", "The mean plasma frequency is 6.11 eV for the majority spin and 2.25 eV for the minority spin, which add in squares. In these sums the two spins have 0.14 and 0.62 states per eV and atom, with root-mean-square velocities of 10.9 and 1.91 × 10⁵ m/s. With one relaxation time, the current's spin polarisation is 76%, in favour of the majority spin."]}, "run_times": {"this_property": ["r²SCAN single point with band energies, 3 runs (4 atoms, 4,536 k-points, spin-polarised): from 14 s (bands at 369 k-points) to 15 s (bands at 320 k-points) on 16 vCPUs (AMD EPYC), summing to 44 s.", "BoltzTraP2, band interpolation and Boltzmann transport, 2 runs (4 atoms, 11 bands): 30 s (160 irreducible k-points) and 39 s (369 irreducible k-points) on 4 vCPUs (AMD EPYC).", "Together these used 16 vCPU-minutes."]}}